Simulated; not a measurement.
{"film": "amorphous Ga–Zn oxide (Ga:Zn = 2:1)", "defect": "an oxygen vacancy", "method": "Plane-wave PAW DFT in VASP 6.6.1, with the potentials In_d, Ga_d_GW, Zn, O and H, at 450 eV, in a periodic amorphous cell of about 72 metal atoms, made self-consistent at the one k-point (¼, ¼, ¼). Each run begins with a rough one in PBEsol, which in a charged cell gives a BRMIX warning, as it starts from neutral atoms. Every run is a single point at a structure that r²SCAN relaxed in our DFT code, in a cell that a learned potential had quenched. A defect's structure is a minimum from a search about one site. It needn't be the lowest there, nor its charge the stable one. The cell has one defect for about 100 O, and a uniform background cancels any charge. Its O are matched to the perfect film's by the least movement, which also names any vacant site, and a distance from the defect is from the nearest of that site and its H. The O K edge is the absorption of X-rays by one O's 1s electron, in the dipole approximation, as the mean of three polarisations. The cell is made self-consistent, without spin, with a whole 1s electron or half of one taken from that O and from the cell, in the meta-GGA r²SCAN or LAK. With that density held, the empty levels are found at four special k-points. A line's energy is its level, plus the cost in total energy of the whole hole in the same functional, plus one constant for each method, which puts crystalline ZnO's highest peak at 537.6 eV, the median of seven published spectra, which span 1.1 eV. Lines are Gaussians, 1 eV wide at half height, and there are no vibrations or excitations of a second electron. Everything is for 528 to 548 eV. The edge is where the cross-section first reaches 0.25 Mb, the mean energy is weighted by it, and a peak is a maximum that stands out by 3% of the highest. An initial-state shift is the depth of r²SCAN's 1s level with no hole, less the mean in the perfect cell. For that, the levels of the half of the atoms that lie furthest from the defect are aligned with the perfect cell's. The O is the hydroxyl's, or at a vacancy the one within 4 Å whose level the vacancy changes most, up or down. It's compared with the O at the same site of the perfect film. A film's spectrum would be the mean over all its O. The initial-state shifts aren't corrected for the charged defect's periodic images or background. In, Ga and Zn count as bonded to O within 2.65, 2.35 and 2.5 Å, and to H within 2.45, 2.2 and 2.25, and H to O within 1.3.", "film's_making": "The film is modelled by 8 cubic, periodic and stoichiometric cells of 168 atoms, with no surface and no hydrogen of their own. A learned potential cooled each from a melt, at 10 K/ps from 1,900 to 700 K, at no pressure. r²SCAN relaxed the cells to zero pressure, though a cube keeps a shear stress of about 1 GPa, and aged them: it put a vacancy (neutral, and +2) or a proton at each O, or a hydride beside each metal atom, relaxed, undid that and relaxed again, and kept any form that was over 0.04 eV lower with no O–O or metal–metal bond. A wider search can still find lower ones. A sputtered or ALD film isn't made so, and its structure may differ.", "known_errors": "At three sites in r²SCAN with a whole hole, a 3×3×3 mesh in place of the four k-points changed the cross-section by 1% on average, and moved the edge and peaks by at most 0.1 eV, though a faint peak can come or go. No larger cell was tried, and no second code has repeated a spectrum.", "lab_check": "Six measured peaks of crystalline β-Ga₂O₃, In₂O₃ and Mg(OH)₂ were compared with our nearest ones. On the scale that we had fixed beforehand, from the highest peaks of ZnO and MgO, r²SCAN's with a whole hole were 1.0 eV off on average, or 30% of the peaks' spacing, which misses our bar of 15%. That matched different peaks of MgO, so after seeing the spectra we set the scale here on ZnO alone. On it the miss is 0.5 eV (15%) with a whole hole in either functional, which is no fresh test. Half a hole does as well on the oxides, but gives no separate first peak in the hydroxide. The heights weren't checked, and we found no measured spectrum of a film like these or of a defect.", "series": "O K edges: oxygen vacancies in amorphous Ga–Zn oxide (Ga:Zn = 2:1)", "cell": {"name": "cell 3, site 93", "atoms_with_no_defect": "Ga48 Zn24 O96", "side_Å": 12.69, "film's_density_g/cm³": 5.08}, "charge": "+2", "metals_about_the_vacant_site_in_the_perfect_film": "Ga2Zn2", "atoms_within_4_Å_of_the_defect_or_described_below,_by_their_numbers_in_this_cell,_xyz_in_Å": "the vacant site: 0.00 0.00 0.00; Ga 21: 0.43 -1.41 -1.55; O 110: -0.35 -2.18 -0.09; O 142: 0.01 0.28 -2.20; Ga 40: -0.55 1.94 -1.20; Zn 60: -0.53 -1.53 1.78; O 92: 1.86 0.16 1.78; O 117: 0.42 2.63 0.10; Zn 59: 2.18 1.54 0.42; O 145: 2.28 -1.59 -1.37; O 141: -2.24 1.52 -1.69; O 90: -2.74 1.21 1.39; O 113: -0.87 -0.26 3.19; O 129: 2.81 1.26 -1.42; O 121: -3.11 -1.47 -0.06; O 93: 1.11 -2.71 2.03; Ga 28: -1.60 0.58 -3.20; O 157: -0.04 2.29 2.83; Ga 17: 2.58 -1.51 2.10; Ga 39: 1.16 0.97 3.38; Zn 69: 1.75 1.45 -3.11; Zn 65: -2.18 -3.18 0.16; O 104: 0.36 2.91 -2.55; Ga 27: -1.82 1.44 3.19; O 156: 0.48 -2.55 -3.01; Ga 13: -3.81 -0.32 1.13", "O": "atom 104", "is": "the most changed O within 4 Å", "neighbours_(and_how_many_O_each_metal_has)": "Ga at 1.89 Å (5 O), Ga at 1.90 Å (4 O), Zn at 2.02 Å (4 O), Zn at 2.09 Å (4 O)", "from_the_defect_Å": 3.89, "in_the_perfect_film": "Ga at 1.82 Å (5 O), Zn at 1.90 Å (4 O), Zn at 1.94 Å (4 O)", "moved_from_there_Å": 0.18, "initial-state_shift_in_r²SCAN_eV": 0.15, "of_which_the_change_from_the_perfect_film_eV": 1.26, "absorption_in_the_perfect_film": {"cross-section_in_Mb_at_every_0.5_eV_from_528_eV": {"r²SCAN, whole hole": "0.00 0.00 0.00 0.00 0.00 0.01 0.03 0.07 0.17 0.33 0.53 0.70 0.78 0.81 0.84 0.86 0.79 0.80 0.85 0.86 0.96 1.07 0.93 0.68 0.56 0.51 0.49 0.53 0.55 0.54 0.44 0.34 0.28 0.26 0.24 0.23 0.26 0.30 0.33 0.32 0.34", "r²SCAN, half a hole": "0.00 0.00 0.00 0.00 0.01 0.02 0.05 0.11 0.19 0.31 0.43 0.55 0.64 0.73 0.81 0.85 0.84 0.86 0.84 0.88 1.11 1.34 1.20 0.94 0.77 0.67 0.66 0.71 0.80 0.75 0.57 0.42 0.36 0.32 0.30 0.30 0.33 0.36 0.35 0.35 0.39", "LAK, whole hole": "0.00 0.00 0.00 0.00 0.00 0.01 0.03 0.09 0.19 0.35 0.54 0.69 0.76 0.80 0.85 0.84 0.76 0.76 0.79 0.81 0.94 1.04 0.88 0.64 0.53 0.49 0.48 0.51 0.53 0.52 0.42 0.32 0.27 0.26 0.24 0.23 0.26 0.30 0.32 0.31 0.34"}, "peaks_in_eV_(and_Mb)": {"r²SCAN, whole hole": "535.3 (0.86), 538.5 (1.07), 542.2 (0.56)", "r²SCAN, half a hole": "538.5 (1.35), 542.1 (0.80)", "LAK, whole hole": "535.2 (0.86), 538.5 (1.04), 542.1 (0.54)"}, "edge_eV": {"r²SCAN, whole hole": 532.28, "r²SCAN, half a hole": 532.27, "LAK, whole hole": 532.2}, "mean_energy_eV": {"r²SCAN, whole hole": 538.66, "r²SCAN, half a hole": 539.1, "LAK, whole hole": 538.61}}, "absorption_with_the_defect": {"cross-section_in_Mb_at_every_0.5_eV_from_528_eV": {"r²SCAN, whole hole": "0.00 0.00 0.00 0.00 0.00 0.00 0.00 0.01 0.04 0.12 0.27 0.55 0.82 0.92 0.91 0.86 0.91 1.05 1.06 0.94 0.89 0.92 1.00 1.04 0.94 0.74 0.59 0.50 0.45 0.44 0.40 0.35 0.30 0.28 0.25 0.23 0.22 0.23 0.27 0.30 0.32", "r²SCAN, half a hole": "0.00 0.00 0.00 0.00 0.00 0.00 0.01 0.03 0.07 0.15 0.28 0.47 0.64 0.72 0.75 0.78 0.91 1.06 1.09 1.05 1.00 1.02 1.19 1.37 1.32 1.05 0.83 0.70 0.68 0.67 0.60 0.49 0.41 0.35 0.30 0.26 0.27 0.30 0.33 0.35 0.34", "LAK, whole hole": "0.00 0.00 0.00 0.00 0.00 0.00 0.00 0.02 0.05 0.14 0.31 0.57 0.77 0.87 0.88 0.84 0.92 1.06 1.00 0.86 0.82 0.87 0.97 1.01 0.91 0.71 0.56 0.48 0.44 0.42 0.39 0.34 0.29 0.26 0.24 0.22 0.21 0.23 0.27 0.31 0.32"}, "peaks_in_eV_(and_Mb)": {"r²SCAN, whole hole": "534.6 (0.93), 536.7 (1.08), 539.4 (1.04)", "r²SCAN, half a hole": "536.8 (1.09), 539.6 (1.39)", "LAK, whole hole": "534.8 (0.89), 536.6 (1.07), 539.4 (1.01)"}, "edge_eV": {"r²SCAN, whole hole": 532.95, "r²SCAN, half a hole": 532.91, "LAK, whole hole": 532.86}, "mean_energy_eV": {"r²SCAN, whole hole": 538.77, "r²SCAN, half a hole": 539.27, "LAK, whole hole": 538.75}}, "change_from_the_perfect_film_eV": {"edge": {"r²SCAN, whole hole": 0.67, "r²SCAN, half a hole": 0.64, "LAK, whole hole": 0.66}, "mean energy": {"r²SCAN, whole hole": 0.12, "r²SCAN, half a hole": 0.18, "LAK, whole hole": 0.14}}, "run_times": ["r²SCAN ground state, with core levels and field gradients, in VASP, 2 runs (167 to 168 atoms): 660 to 781 s each on 16 vCPUs (Intel Xeon).", "r²SCAN single point with a core hole, and its absorption at that density, in VASP, 2 runs (167 to 168 atoms): 1,789 to 2,416 s each on 16 vCPUs (AMD EPYC, Intel Xeon).", "r²SCAN single point with half a core hole, and its absorption at that density, in VASP, 2 runs (167 to 168 atoms): 1,232 to 1,931 s each on 16 vCPUs (AMD EPYC, Intel Xeon).", "LAK single point with a core hole, and its absorption at that density, in VASP, 2 runs (167 to 168 atoms): 2,085 to 2,106 s each on 16 vCPUs (AMD EPYC).", "LAK ground state, with core levels and field gradients, in VASP, 2 runs (167 to 168 atoms): 624 to 748 s each on 16 vCPUs (AMD EPYC)."]}